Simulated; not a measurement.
{"material": "P6₃/mmc C(0001) on Ccce AuSn₄(001)", "family": "joints between two conductors", "design": {"substrate": "AuSn4", "film": "C P6_3/mmc", "fit": 1}, "method": "One abrupt interface between two stoichiometric slabs in vacuum, at 0 K, with the film strained to the substrate. Indices are on the axes of each space group's standard setting. Each crystal was relaxed beforehand in r²SCAN+rVV10 in VASP. The learned potential PET-MAD ranked its faces and endings, and with D3 chose the arrangement, and but for magnetic metals and some other magnets set the film's thinning and inner displacements and each slab's far face, which DFT holds as they are. r²SCAN+rVV10 in our DFT code (PAW, 480 eV, dipole correction) relaxed up to 6 Å on each side of the interface, and the same atoms of each slab alone, for up to three pairs of endings. The values are those of the pair with the highest work of separation less the cost of its two cuts, which is the potential's less what the bare slabs gain in DFT.", "check_against_measurements": {"summary": "The works were compared with published values for 30 pairs. The 6 pairs of solid elements, whose values rest on estimated surface energies, were 0.27 J/m² off (root mean square), but the 24 of a metal on a carbide, nitride or boride, mostly measured as liquid drops and then raised by 28% (the median by which the solid metals' calculated surface energies exceed their liquids' measured surface tensions), were 1.3 J/m² too high on average, and their differences hardly beat predicting none (1.15 against 1.26 J/m²). The work functions of 41 faces, nearly all of elements, were 0.31 eV off, and 0.11 eV too low on average. Works between other compounds, and the distance, are unchecked. About a fifth of the library was added after this comparison: most of its magnets, ordered alloys and semimetals, every crystal of over 24 atoms, and those with Pr, Nd or a noble gas.", "properties": {"work of separation": {"bar": "missed, with an error in a change of 1.18 J/m², against a bar of 0.45 and 1.44 for predicting no change", "least_change_taken_as_resolved": "1.45 J/m²"}, "contact potential": {"bar": "missed, with an error in a change of 0.41 eV, against a bar of 0.30 and 0.82 for predicting no change", "least_change_taken_as_resolved": "0.45 eV"}}}, "warnings": ["Nothing tests how far the two crystals would react in time, or whether this interface could be grown. Other faces, endings or oxygen contents can give very different values."], "caution": "Some of these results are doubtful; see the notes after them.", "substrate": {"formula": "AuSn4", "space_group": "Ccce", "lattice_lengths_A": [6.533, 11.803, 6.516], "face": "(001)", "cells_in_the_ending": 1, "outer_planes_before_relaxing": "Sn₂, Au at 1.1 Å, Sn₂ at 2.2 Å", "on_the_relaxed_bare_face": "each element's outermost atom lies at a depth of 0.0 Å for Sn and 1.2 Å for Au", "bare_work_function_eV": 4.33}, "film": {"formula": "C", "space_group": "P6_3/mmc", "lattice_lengths_A": [2.456, 2.456, 6.64], "face": "(0001)", "cells_in_the_ending": 1, "outer_planes_before_relaxing": "C₂, C₂ at 3.3 Å", "note": "The lattice lengths are the unstrained crystal's, and the bare levels the strained film's.", "bare_work_function_eV": 4.51}, "fit": "7 cells of C(0001) on 1 of AuSn₄(001), with [1-540] along [100], in 38.6 Å² and 76 atoms; the film is strained by +4.9% and +0.5% in the plane and +0.4% along its normal", "values": {"work_of_separation_J_per_m2": 0.28, "shortest_distance_across_A": 3.49, "contact_potential_eV": 0.17}, "standard_errors": {"contact_potential_eV": 0.1}, "definitions": {"work_of_separation_J_per_m2": "The energy to part the interface into two relaxed slabs, with the film still strained.", "shortest_distance_across_A": "The shortest distance between an atom of the substrate and one of the film.", "contact_potential_eV": "The film's work function less the substrate's, on the bare faces that join.", "standard_errors": "Rough allowances for tied endings, a field in a slab, charge in r²SCAN's bands or a semimetal's gap on the k-mesh. They aren't statistical, and leave out the method's own error."}, "search": ["the learned potential PET-MAD, with D3's dispersion, relaxed 32 placings, and has a work of separation of 0.17 J/m² for this one", "AuSn₄ ends, before relaxing and in one cell of its face, in Sn₂, Au at 1.1 Å, Sn₂ at 2.2 Å", "C ends, before relaxing and in one cell of its face, in C₂, C₂ at 3.3 Å"], "other_endings": [], "bonding": "shortest distance across 3.49 Å (C–Sn, the film's atom first); contacts within 1.17 times their covalent radii and 0.7 Å of both atoms' shortest: none", "structure": {"cell_A": [[6.533, 0.0, 0.0], [3.266, 5.901, 0.0], [0.0, 0.0, 40.32]], "symbols": "Sn Sn Au Sn Sn Sn Sn Au Sn Sn Sn Sn Au Sn Sn Sn Sn Au Sn Sn C C C C C C C C C C C C C C C C C C C C C C C C C C C C C C C C C C C C C C C C C C C C C C C C C C C C C C C C", "substrate_atoms": 20, "positions_from_the_learned_potential_A": [[5.28, 1.39, 7.41], [4.53, 4.51, 7.42], [3.27, 0.01, 8.63], [1.02, 1.56, 9.33], [8.78, 4.35, 9.33], [4.44, 1.58, 10.6], [5.36, 4.33, 10.59], [6.53, 0.0, 11.61], [2.2, 1.55, 12.68], [7.6, 4.36, 12.68], [5.46, 1.55, 13.78], [4.33, 4.36, 13.78], [3.27, 0.0, 14.85], [1.17, 1.58, 15.85], [8.64, 4.33, 15.85], [4.3, 1.55, 17.14], [5.5, 4.37, 17.14], [6.54, 0.01, 17.83], [2.0, 1.45, 19.0], [7.82, 4.45, 18.99], [1.03, 1.39, 32.91], [6.63, 0.27, 32.91], [0.96, 1.44, 29.33], [6.09, 1.72, 29.33], [1.0, 1.37, 25.8], [6.6, 0.25, 25.8], [0.93, 1.36, 22.33], [6.06, 1.64, 22.33], [3.82, 4.77, 32.91], [2.9, 3.64, 32.91], [3.76, 4.81, 29.33], [8.89, 5.09, 29.33], [3.8, 4.74, 25.8], [2.87, 3.62, 25.8], [3.73, 4.73, 22.33], [8.86, 5.01, 22.33], [5.22, 0.55, 32.91], [7.56, 5.33, 32.91], [5.16, 0.6, 29.33], [3.76, 0.88, 29.33], [5.2, 0.53, 25.8], [7.54, 5.3, 25.8], [5.13, 0.51, 22.33], [3.73, 0.8, 22.32], [8.02, 3.92, 32.91], [7.09, 2.8, 32.91], [7.96, 3.97, 29.33], [6.56, 4.25, 29.33], [8.0, 3.9, 25.8], [7.07, 2.78, 25.8], [7.93, 3.89, 22.34], [6.52, 4.17, 22.33], [6.16, 5.61, 32.91], [5.23, 4.48, 32.91], [6.1, 5.66, 29.33], [1.43, 0.04, 29.33], [6.13, 5.59, 25.8], [5.2, 4.46, 25.8], [6.06, 5.57, 22.32], [4.66, 5.85, 22.33], [5.69, 3.08, 32.91], [4.76, 1.95, 32.91], [5.63, 3.13, 29.33], [4.23, 3.41, 29.33], [5.67, 3.06, 25.8], [4.74, 1.93, 25.8], [5.6, 3.04, 22.33], [4.19, 3.33, 22.33], [3.36, 2.24, 32.91], [2.43, 1.11, 32.91], [3.3, 2.28, 29.33], [1.89, 2.57, 29.33], [3.33, 2.21, 25.8], [2.4, 1.09, 25.8], [3.26, 2.2, 22.33], [1.86, 2.48, 22.34]], "relaxed_positions_A": [[5.28, 1.39, 7.41], [4.53, 4.51, 7.42], [3.27, 0.01, 8.63], [1.02, 1.56, 9.33], [8.78, 4.35, 9.33], [4.44, 1.58, 10.6], [5.36, 4.33, 10.59], [6.53, 0.0, 11.61], [2.2, 1.55, 12.68], [7.6, 4.36, 12.68], [5.46, 1.55, 13.78], [4.33, 4.36, 13.78], [3.27, 0.0, 14.84], [1.17, 1.59, 15.84], [8.63, 4.32, 15.84], [4.28, 1.53, 17.13], [5.52, 4.36, 17.13], [6.54, -0.0, 17.8], [1.98, 1.43, 19.0], [7.84, 4.44, 18.99], [1.04, 1.31, 32.72], [6.64, 0.18, 32.72], [0.98, 1.35, 29.14], [6.11, 1.64, 29.14], [0.99, 1.37, 25.78], [6.6, 0.24, 25.78], [0.94, 1.35, 22.43], [6.06, 1.64, 22.41], [3.84, 4.68, 32.72], [2.91, 3.56, 32.72], [3.78, 4.73, 29.14], [8.91, 5.01, 29.14], [3.79, 4.74, 25.78], [2.86, 3.61, 25.78], [3.74, 4.73, 22.41], [8.87, 5.01, 22.42], [5.24, 0.47, 32.72], [7.58, 5.24, 32.72], [5.18, 0.51, 29.14], [3.78, 0.79, 29.14], [5.19, 0.52, 25.78], [7.53, 5.3, 25.78], [5.14, 0.51, 22.42], [3.73, 0.79, 22.42], [8.04, 3.84, 32.72], [7.11, 2.71, 32.72], [7.98, 3.88, 29.14], [6.58, 4.17, 29.14], [7.99, 3.9, 25.79], [7.06, 2.77, 25.78], [7.94, 3.88, 22.43], [6.53, 4.17, 22.42], [6.17, 5.52, 32.72], [5.24, 4.4, 32.72], [6.11, 5.57, 29.14], [1.44, -0.05, 29.14], [6.13, 5.58, 25.78], [5.2, 4.46, 25.78], [6.07, 5.57, 22.42], [4.66, 5.85, 22.42], [5.71, 3.0, 32.72], [4.78, 1.87, 32.72], [5.65, 3.04, 29.14], [4.24, 3.32, 29.14], [5.66, 3.05, 25.78], [4.73, 1.93, 25.78], [5.6, 3.04, 22.41], [4.2, 3.32, 22.41], [3.37, 2.15, 32.72], [2.44, 1.03, 32.72], [3.31, 2.2, 29.14], [1.91, 2.48, 29.14], [3.33, 2.21, 25.78], [2.4, 1.08, 25.78], [3.27, 2.2, 22.42], [1.86, 2.48, 22.43]], "largest_force_eV_per_A": 0.115}, "notes_on_the_results": {"warnings": ["C has few states at its Fermi level, which its faces, strain or doping can therefore move, and it's calculated without spin–orbit coupling. On this k-mesh its slab shows a gap of 0.19 eV, within which that level is unsure, and the standard errors allow half of it."]}, "run_times": ["structure search with the learned potential PET-MAD and D3 (76 atoms): 294 s on 16 vCPUs (AMD EPYC).", "r²SCAN+rVV10 relaxation of a slab in our DFT code, 3 runs (20 to 76 atoms): 94 to 336 s each on 16 vCPUs (Intel Xeon).", "r²SCAN+rVV10 single point of a slab in our DFT code, 3 runs (20 to 76 atoms): 107 to 384 s each on 16 vCPUs (Intel Xeon)."]}